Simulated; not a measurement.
{"formula": "BaAu4In4", "space_group": "P4_2/nmc", "property": "Mössbauer parameters", "of": {"nucleus": "197Au"}, "method": {"name": "r²SCAN", "program": "dft", "known_error": "Those of linear gold(I) were 11 to 38% too small, and those of square-planar gold(III) up to 1.9 mm/s off, most of all where the measured one is near zero."}, "notes": ["Spin–orbit coupling is left out, which can move the gradients at and beside Au and In. In our tests it moved some heavy elements' by next to nothing, and Bi's in Bi₂Se₃ by over half.", "The line was fitted to shifts from −1.47 to +2.45 mm/s, so one outside that range may be further off."], "structure": {"origin_choice": 2, "cell": {"a": 6.905, "c": 9.294}, "sites": [["Ba", "2a", 0.75, 0.25, 0.75], ["Au", "8g", 0.25, 0.0484, 0.5796], ["In", "8g", 0.25, 0.0111, 0.877]], "relaxed_in": "r²SCAN", "starting_structure": "a calculated one from the Alexandria database"}, "values": {"sites": {"Au": {"isomer_shift_mm_per_s": null, "quadrupole_splitting_mm_per_s": -1.27, "Vzz_1e21_V_per_m2": -11.9, "asymmetry": 0.25, "Vzz_axis": "at 43° to its shortest bond (to In)"}}}, "ground_state": {"method": "r²SCAN", "program": "dft", "energy_above_hull_meV_per_atom": 17, "magnetic_order": "none"}, "notes_on_the_results": {"notes": ["The parameters are for atoms at rest. Velocities are for the γ ray of 77.3 keV. The splitting has the sign of eQVzz, for the ground level's tabulated quadrupole moment Q of +547 mb (Stone, IAEA, INDC(NDS)-0833, 2021).", "At Au the isomer shift comes out as +3.77 mm/s.", "By Löwdin's projections in the DFT code, Au's d orbitals hold 9.65 electrons, and dxy + dx²−y² − (dxz + dyz)/2 − dz² is +0.05, with z along the axis of Vzz. These counts move charge from anions to cations, so they compare only between sites with like neighbours, and to about 0.03 electron. A positive imbalance makes Vzz more positive, but uneven p orbitals, which aren't counted, often outweigh it.", "The isomer shift is against a source in Pt, from the density at the nucleus by a straight line that is fitted to the measured shifts of 12 sites. It misses those by nearly a fifth of their range, so the shift isn't given as a value."]}, "run_times": {"this_property": ["r²SCAN single point with electric field gradients (18 atoms, 567 k-points): 1.7 min on 4 vCPUs (Intel Xeon).", "r²SCAN single point with electric field gradients on a coarser k-mesh as a check (18 atoms, 200 k-points): 77 s on 4 vCPUs (Intel Xeon).", "r²SCAN single point (18 atoms, 200 k-points): 32 s on 16 vCPUs (Intel Xeon).", "Together these used 20 vCPU-minutes."]}}